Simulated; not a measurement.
{"formula": "Bi4Ge3O12", "space_group": "I-43d", "property": "piezoelectric response", "method": {"name": "r²SCAN, from the Berry phases and stresses of strained cells, the Born charges and the vibrations at Γ, at 0 K", "program": "dft", "known_error": "In our tests of r²SCAN on three crystals like wurtzite, d₃₃ was 2 to 20% from the measured one, and a soft crystal's coefficients, or those whose electrons' and atoms' parts largely cancel, can be much further off."}, "notes": ["The coefficients are the independent ones of one domain, in Voigt's notation, with x along a and y in the plane of a and b. e is for a held strain, and d for a free crystal.", "The values leave out spin–orbit coupling.", "The remaining notes are on the crystal's structure and ground state.", "With spin–orbit coupling a gap in r²SCAN is usually too narrow, so it needn't be nearer the real one than the gap without."], "caution": "Some of these results are doubtful; see the notes after them.", "structure": {"cell": {"a": 10.543}, "sites": [["Bi", "16c", 0.0865, 0.0865, 0.0865], ["Ge", "12a", 0.375, 0, 0.25], ["O", "48e", 0.0383, 0.1238, 0.6804]], "relaxed_in": "r²SCAN", "starting_structure": "a measured one from the Crystallography Open Database"}, "values": {"largest_longitudinal_e_C_per_m2": 0.04, "largest_longitudinal_d_pC_per_N": 0.4, "largest_shear_d_pC_per_N": 0.8, "size_of_hydrostatic_d_pC_per_N": 0.0, "largest_longitudinal_g_mV_m_per_N": 3.2, "largest_thickness_coupling_k2_percent": 0.0, "largest_shear_thickness_coupling_k2_percent": 0.0, "largest_clamped_film_e31f_C_per_m2": 0.03, "largest_harvesting_figure_GPa": 0.0, "e_C_per_m2": {"e14": -0.03}, "d_pC_per_N": {"d14": -0.8}, "elastic_constants_GPa": {"C11": 121, "C12": 25.9, "C44": 44.0}}, "measured": ["Measured: C11 115.8 GPa (single crystal, 298 K).", "Measured: C12 27 GPa (single crystal, 298 K).", "Measured: C44 43.6 GPa (single crystal, 298 K).", "Measured: piezoelectric coefficient d14 0.87 pC/N (cubic -43m, single crystal).", "Measured: piezoelectric coefficient e14 0.0376 C/m² (cubic, single crystal)."], "ground_state": {"method": "r²SCAN", "program": "dft", "energy_above_hull_meV_per_atom": 0, "magnetic_order": "none"}, "notes_on_the_results": {"notes": ["The longitudinal e is largest in size along [111], at −0.04 C/m². Of that, −0.24 comes from the electrons with the atoms held, and +0.20 from the atoms' shifts, to which the vibration at 727 cm⁻¹ (86% O and 14% Ge, by kinetic energy) gives +0.30.", "A plate's most nearly longitudinal thickness vibration has a coupling k² of under 0.1%, however the plate is cut. A shear thickness vibration's k² is under 0.1% in any cut.", "In a film that its substrate holds in the plane, the transverse coefficient e₃₁,f, which is the charge on its faces for a stretch in the plane, is up to 0.03 C/m² in size, with the film's normal along (x, y, z) = (0.33, 0.33, 0.88). The harvesting figure e₃₁,f²/ε is under 0.1 GPa.", "In size, the largest longitudinal d is 0.4 pC/N, along [111]. The largest voltage coefficient g of a plate with electrodes on its faces, which is d over the free crystal's permittivity, both along its normal, is 3.2 mV m/N, along [111]. The largest shear coefficient of any cut is 0.8 pC/N in size, with the field along [001], and the shear in the plane normal to the field. The crystal isn't polar, so an equal pressure on all sides gives no polarisation.", "No total e here reaches 0.1 C/m², and two programs' values can differ by 0.02 C/m², so e and the figures that follow from it are rough.", "The remaining notes are on the crystal's structure and ground state.", "The ground state's band edges weren't searched for again with spin–orbit coupling, so its gap with that may be too wide.", "Without spin–orbit coupling, a wide gap in r²SCAN of an oxide of Bi is typically within about 10% of the measured edge of absorption."]}, "run_times": {"this_property": ["r²SCAN DFPT Γ-point phonons, permittivity and Born charges with their ground state (38 atoms, 3×3×3 k-mesh): 12 min on 16 vCPUs (Intel Xeon).", "r²SCAN single point with Berry-phase polarisation, 3 runs (38 atoms, 3×3×3 k-mesh): 6.7 to 9.7 min each on 4 vCPUs (Intel Xeon), summing to 26 min.", "Together these used 4.9 vCPU-hours."]}}